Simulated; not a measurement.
{"formula": "Li2TaNbSe4", "space_group": "P-6m2", "property": "electric field gradients and quadrupole couplings", "method": {"name": "r²SCAN", "program": "dft", "known_error": "In our tests on 74 crystals, 83 quadrupole couplings of various elements lay typically 10% from the measured ones, and within 25% four times in five, though small ones can be far off."}, "notes": ["The gradients are for atoms at rest. Vzz is the tensor's principal value of largest size. A coupling is the size of eQVzz/h, for the isotope's tabulated quadrupole moment Q (Stone, IAEA, INDC(NDS)-0833, 2021). A site's number counts its element's sites in the structure's order.", "Spin–orbit coupling is left out, which can move the gradients at and beside Ta. In our tests it moved some heavy elements' by next to nothing, and Bi's in Bi₂Se₃ by over half."], "structure": {"cell": {"a": 3.512, "c": 13.57}, "sites": [["Li", "2g", 0, 0, 0.2497], ["Ta", "1a", 0, 0, 0], ["Nb", "1b", 0, 0, 0.5], ["Se", "2h", "1/3", "2/3", 0.1219], ["Se", "2i", "2/3", "1/3", 0.3775]], "relaxed_in": "r²SCAN", "starting_structure": "a calculated one from the Open Quantum Materials Database"}, "values": {"sites": {"Li": {"Vzz_1e21_V_per_m2": -0.046, "asymmetry": 0.0, "isotope": "7Li", "quadrupole_coupling_size_MHz": 0.044, "highest_NQR_line_MHz": 0.022}, "Ta": {"Vzz_1e21_V_per_m2": -7.98, "asymmetry": 0.0, "isotope": "181Ta", "quadrupole_coupling_size_MHz": 612, "highest_NQR_line_MHz": 131}, "Nb": {"Vzz_1e21_V_per_m2": -3.21, "asymmetry": 0.0, "Vzz_axis": "along c", "isotope": "93Nb", "quadrupole_coupling_size_MHz": 24.8, "highest_NQR_line_MHz": 4.14}, "Se1": {"Vzz_1e21_V_per_m2": -2.9, "asymmetry": 0.0}, "Se2": {"Vzz_1e21_V_per_m2": -3.69, "asymmetry": 0.0}}}, "ground_state": {"method": "r²SCAN", "program": "dft", "energy_above_hull_meV_per_atom": 0, "magnetic_order": "none"}, "notes_on_the_results": {"notes": ["By Löwdin's projections, Nb's d orbitals hold 4.26 electrons, and dxy + dx²−y² − (dxz + dyz)/2 − dz² is +0.01, with z along the axis of Vzz. These counts move charge from anions to cations, so they compare only between sites with like neighbours, and to about 0.03 electron. A positive imbalance makes Vzz more positive, but uneven p orbitals, which aren't counted, often outweigh it.", "The remaining notes are on the crystal's structure and ground state.", "At its size, the gap in r²SCAN is typically 20 to 40% too narrow, by our tests, and can be under half the real one."]}, "run_times": {"this_property": ["r²SCAN single point with electric field gradients (8 atoms, 363 k-points): 18 s on 4 vCPUs (Intel Xeon).", "r²SCAN single point (8 atoms, 363 k-points): 25 s on 4 vCPUs (Intel Xeon).", "Together these used 2.9 vCPU-minutes."]}}